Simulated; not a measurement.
{"formula": "ScPd5Al4", "space_group": "P4/mmm", "property": "plasma frequency and Fermi velocity", "method": {"name": "r²SCAN", "program": "The DFT code and BoltzTraP2 26.3.1", "known_error": "In our tests on 28 metals, its plasma frequencies missed the measured ones by 13% in the median and were mostly too high, most of all in the magnets Fe and FeSn, at 1.7 and 2.6 times the measured."}, "notes": ["BoltzTraP2 interpolated the bands from 2189 irreducible k-points. The sums over the Fermi surface are at 300 K, without spin–orbit coupling. The plasma frequency is Drude's, unscreened. All electrons are taken to have one mean free path λ, which isn't calculated. Correlations that make electrons heavier are left out."], "values": {"plasma_frequency_eV": 6.4, "rms_fermi_velocity_1e5_m_per_s": 7.3, "resistivity_times_mean_free_path_1e-16_ohm_m2": 9.52, "lowest_plasma_frequency_eV": 5.29, "highest_plasma_frequency_eV": 6.9, "resistivity_times_mean_free_path_along_best_axis_1e-16_ohm_m2": 8.38, "resistivity_times_mean_free_path_along_worst_axis_1e-16_ohm_m2": 13.1}, "structure": {"cell": {"a": 3.057, "c": 15.934}, "sites": [["Sc", "1a", 0, 0, 0], ["Pd", "1d", 0.5, 0.5, 0.5], ["Pd", "2h", 0.5, 0.5, 0.1205], ["Pd", "2h", 0.5, 0.5, 0.3095], ["Al", "2g", 0, 0, 0.2122], ["Al", "2g", 0, 0, 0.4046]], "relaxed_in": "r²SCAN", "starting_structure": "a calculated one from the Alexandria database"}, "ground_state": {"method": "r²SCAN", "program": "dft", "energy_above_hull_meV_per_atom": 48, "magnetic_order": "none"}, "notes_on_the_results": {"notes": ["The plasma frequency is 6.90 eV in the ab plane and 5.29 along c, with a root mean square of 6.40. On their own k-mesh, these sums have 0.44 states per eV and atom at the Fermi level.", "The resistivity times λ is 8.38 × 10⁻¹⁶ Ω m² in the ab plane and 13.1 along c, with a harmonic mean of 9.52."]}, "run_times": {"this_property": ["r²SCAN single point with band energies (10 atoms, 324 k-points, bands at 63 k-points): 40 s on 4 vCPUs (Intel Xeon).", "r²SCAN single point with band energies, 9 runs (10 atoms, 324 k-points): from 10 s (bands at 144 k-points) to 22 s (bands at 891 k-points) on 16 vCPUs (Intel Xeon), summing to 2.2 min.", "BoltzTraP2, band interpolation and Boltzmann transport, 5 runs (10 atoms, 7 bands): from 11 s (63 irreducible k-points) to 53 s (2,189 irreducible k-points) on 4 vCPUs (Intel Xeon), summing to 1.9 min.", "Together these used 46 vCPU-minutes."]}}